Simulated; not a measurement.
{"material": "amorphous Al₇₅B₂₅ oxide", "family": "silicate glasses and oxynitrides", "design": {"base": "Al", "second": "B", "second_percent": 25, "third": null, "third_percent": 0, "fourth": null, "fourth_percent": 0, "nitrogen": 0}, "nominal_atomic_percent": {"Al": 30.0, "B": 10.0, "O": 60.0}, "method": "One cell of this glass, which learned potentials quenched from the melt and DFT then relaxed. One cell's values scatter about the glass's. Springs kept the hot anions from pairing. So fast a quench leaves more disorder than a real glass has, and the composition may really crystallise or unmix. VASP then calculated the cells in r²SCAN+rVV10 at one k-point, without spin. A cell counts as relaxed if no force is over 0.15 eV/Å. A learned potential proposes how the ions follow a strain or a field, and directions in which it slides are pinned. That can leave one cell's modulus a fifth too high. The moduli are Voigt's averages, an upper bound. Neighbours are counted within 1.32 times the cation's usual distance to its three nearest anions, and their means are over the cations. The mean bond length averages each kind of bond's median. The formation energy is from the elements' crystals and molecules, whose runs had their own cutoff and k-meshes, with no correction. The electrons' responses are plain r²SCAN's. The spectrum is of independent electrons on a finer mesh, with the empty bands raised by HSE06's shift. Tauc's line is fitted where α is 30,000 to 200,000 per cm, and no gap is given where it ends well below the cells' lowest transitions. The index is at 633 nm, from ε∞ in a finite field, with that spectrum's dispersion.", "check_against_measurements": {"summary": "Against measurements on dense films and bulk glasses of oxides and oxynitrides, this method's mean error, and its root-mean-square error in a change, were: density 1% low and 5% (45 cases); Young's modulus 18% low and 21% (29 cases); index 1% high and 3% (34 cases); dielectric constant κ 3% low and 37% (76 cases); Tauc gap 13% low and 23% (31 cases, and 1 with no value). Over amorphous materials of all sorts, they were 1% high and 2% for 50 bond lengths, and 1% high and 13% for 53 coordination numbers. No formation energy or thermal conductivity was compared.", "properties": {"density": {"bar": "met", "least_change_taken_as_resolved": "12%"}, "Young's modulus": {"bar": "missed, with an error in a change of 21% (23% among films), against a bar of 11% and 64% for predicting no change", "least_change_taken_as_resolved": "26%"}, "refractive index": {"bar": "missed, with an error in a change of 4.1% among films, against a bar of 3.5% and 19% for predicting no change", "least_change_taken_as_resolved": "7%"}, "dielectric constant κ": {"bar": "missed, with an error in a change of 37% (45% among films), against a bar of 15% and 90% for predicting no change", "least_change_taken_as_resolved": "57%"}, "Tauc gap": {"bar": "missed, with an error in a change of 23%, against a bar of 9% and 39% for predicting no change", "least_change_taken_as_resolved": "26%"}, "mean bond length": {"bar": "missed, with an error in a change of 2.7% among films, against a bar of 2% and 22% for predicting no change", "least_change_taken_as_resolved": "4%"}, "mean coordination number": {"bar": "missed, with an error in a change of 13% (15% among films), against a bar of 10% and 69% for predicting no change", "least_change_taken_as_resolved": "17%"}}}, "atoms_in_the_cell": {"Al": 30, "B": 10, "O": 60}, "density_g_per_cm3": 2.848, "youngs_modulus_gpa": 128.98, "mean_coordination": 4.2, "mean_bond_length_angstrom": 1.722, "formation_energy_ev_per_atom": -3.038, "bulk_modulus_gpa": 90.357, "shear_modulus_gpa": 51.098, "failures": [], "structure_from_the_learned_potential": {"cubic_cell_side_angstrom": 10.322, "positions_angstrom": {"Al": [[6.122, 5.86, 5.607], [7.925, 4.737, 3.198], [9.209, 8.394, 6.916], [6.613, 9.125, 8.122], [9.015, 5.332, 6.423], [2.662, 6.027, 10.003], [3.77, 3.766, 3.114], [7.693, 9.683, 3.178], [6.862, 7.197, 2.669], [1.461, 2.303, 2.809], [0.769, 6.815, 4.899], [3.632, 8.754, 9.131], [10.039, 5.526, 9.702], [3.583, 6.142, 5.285], [2.716, 2.308, 5.771], [6.409, 2.31, 1.794], [0.615, 8.487, 9.877], [7.407, 4.803, 0.309], [2.568, 6.718, 2.57], [1.236, 9.703, 7.41], [4.162, 4.139, 7.689], [9.332, 2.785, 1.26], [0.191, 0.071, 2.273], [9.947, 7.424, 2.018], [0.32, 0.474, 4.889], [5.772, 1.739, 7.09], [5.273, 6.508, 9.353], [5.867, 10.08, 0.762], [3.92, 10.296, 6.439], [1.105, 3.694, 7.99]], "B": [[7.727, 6.299, 8.137], [5.251, 2.771, 9.902], [3.082, 2.51, 0.495], [8.036, 0.811, 9.651], [8.039, 0.821, 7.205], [0.165, 4.822, 3.274], [5.317, 8.533, 4.762], [9.645, 3.282, 5.553], [1.44, 1.253, 9.525], [4.524, 8.033, 1.271]], "O": [[3.502, 5.498, 3.62], [10.096, 2.114, 5.172], [9.062, 5.758, 8.234], [1.943, 0.768, 6.179], [7.954, 9.793, 6.895], [4.285, 9.301, 0.359], [7.945, 3.165, 2.354], [0.844, 2.316, 8.952], [2.252, 7.753, 9.633], [5.216, 8.038, 8.532], [6.509, 8.585, 4.062], [0.309, 1.604, 1.467], [1.071, 10.299, 9.157], [4.677, 4.922, 6.118], [2.016, 5.734, 1.268], [4.52, 9.549, 5.011], [2.601, 3.518, 7.085], [2.988, 9.361, 7.615], [1.285, 5.082, 9.059], [1.015, 7.47, 3.25], [0.283, 9.049, 1.233], [9.993, 6.998, 0.256], [2.577, 2.915, 4.168], [0.838, 5.108, 4.395], [8.379, 8.134, 2.516], [5.965, 8.259, 1.496], [8.268, 1.55, 0.408], [7.152, 9.994, 9.697], [1.389, 0.619, 3.473], [7.393, 1.763, 6.486], [2.209, 6.955, 5.823], [2.533, 1.356, 0.021], [0.255, 3.63, 2.625], [9.102, 4.245, 0.161], [5.39, 2.946, 8.326], [7.16, 5.703, 1.741], [9.274, 0.026, 3.593], [9.484, 5.675, 2.8], [3.954, 5.54, 8.705], [5.037, 7.264, 5.352], [6.241, 3.56, 0.246], [9.557, 6.929, 5.828], [8.572, 1.154, 8.43], [0.091, 9.462, 6.001], [3.726, 7.988, 2.406], [0.111, 8.394, 8.173], [6.664, 0.472, 2.242], [8.703, 4.154, 4.984], [7.742, 7.702, 7.882], [5.438, 0.069, 7.564], [5.338, 3.163, 2.898], [4.342, 1.745, 6.09], [3.887, 3.292, 10.049], [6.911, 5.895, 9.282], [7.268, 5.605, 6.871], [4.368, 6.785, 0.464], [6.904, 5.902, 4.082], [2.808, 2.909, 1.772], [5.403, 1.502, 0.299], [10.129, 3.915, 6.75]]}}, "structure_relaxed_by_dft": {"cubic_cell_side_angstrom": 10.306, "positions_angstrom": {"Al": [[6.099, 5.839, 5.606], [7.904, 4.726, 3.2], [9.192, 8.374, 6.9], [6.605, 9.117, 8.108], [8.991, 5.315, 6.416], [2.656, 6.014, 9.986], [3.772, 3.776, 3.104], [7.684, 9.668, 3.184], [6.847, 7.185, 2.672], [1.481, 2.296, 2.792], [0.759, 6.81, 4.901], [3.624, 8.74, 9.127], [10.026, 5.517, 9.689], [3.565, 6.136, 5.294], [2.711, 2.311, 5.753], [6.409, 2.3, 1.803], [0.605, 8.47, 9.863], [7.401, 4.796, 0.312], [2.557, 6.711, 2.569], [1.233, 9.668, 7.401], [4.149, 4.119, 7.693], [9.337, 2.78, 1.259], [0.206, 0.068, 2.265], [9.924, 7.404, 2.019], [0.337, 0.466, 4.88], [5.776, 1.744, 7.04], [5.264, 6.501, 9.339], [5.857, 10.066, 0.769], [3.899, 10.293, 6.428], [1.093, 3.686, 7.978]], "B": [[7.712, 6.286, 8.129], [5.263, 2.764, 9.878], [3.095, 2.503, 0.475], [8.024, 0.817, 9.64], [8.034, 0.837, 7.172], [0.166, 4.808, 3.273], [5.293, 8.525, 4.761], [9.622, 3.263, 5.546], [1.425, 1.249, 9.509], [4.509, 8.031, 1.281]], "O": [[3.495, 5.503, 3.62], [10.096, 2.098, 5.176], [9.051, 5.748, 8.223], [1.959, 0.758, 6.164], [7.967, 9.783, 6.893], [4.269, 9.3, 0.365], [7.945, 3.159, 2.349], [0.827, 2.32, 8.952], [2.243, 7.738, 9.621], [5.209, 8.036, 8.529], [6.497, 8.585, 4.072], [0.337, 1.596, 1.444], [1.044, 10.282, 9.141], [4.653, 4.904, 6.116], [2.014, 5.718, 1.269], [4.469, 9.523, 4.999], [2.59, 3.498, 7.083], [2.986, 9.36, 7.622], [1.286, 5.077, 9.043], [1.006, 7.455, 3.25], [0.287, 9.027, 1.232], [9.963, 6.986, 0.257], [2.579, 2.927, 4.153], [0.83, 5.102, 4.401], [8.365, 8.12, 2.522], [5.954, 8.255, 1.503], [8.276, 1.537, 0.423], [7.139, 9.982, 9.68], [1.405, 0.615, 3.463], [7.393, 1.761, 6.418], [2.191, 6.949, 5.838], [2.548, 1.352, 10.293], [0.263, 3.613, 2.623], [9.094, 4.236, 0.162], [5.4, 2.932, 8.3], [7.146, 5.696, 1.742], [9.272, 0.024, 3.586], [9.466, 5.662, 2.793], [3.946, 5.535, 8.689], [5.022, 7.246, 5.35], [6.249, 3.547, 0.244], [9.525, 6.915, 5.811], [8.52, 1.201, 8.411], [0.1, 9.439, 5.989], [3.704, 7.991, 2.413], [0.106, 8.365, 8.159], [6.656, 0.477, 2.25], [8.679, 4.136, 4.973], [7.721, 7.69, 7.858], [5.444, 0.072, 7.519], [5.348, 3.182, 2.9], [4.338, 1.756, 6.061], [3.891, 3.297, 10.009], [6.899, 5.89, 9.278], [7.246, 5.58, 6.866], [4.355, 6.779, 0.465], [6.889, 5.898, 4.084], [2.828, 2.9, 1.758], [5.394, 1.497, 0.308], [10.103, 3.905, 6.745]]}}, "run_times": ["melt and quench on the learned potential PET-MAD-S 1.6 (with VASP's single points, to correct its pressure), 6 runs (100 atoms): 2,738 to 7,891 s each on 4 vCPUs (AMD EPYC, Intel Xeon).", "r²SCAN+rVV10 relaxation in VASP, 6 runs (100 atoms): 159 to 470 s each on 16 vCPUs (AMD EPYC, Intel Xeon).", "r²SCAN response to a field in VASP, 4 runs (100 atoms): 443 to 861 s each on 16 vCPUs (AMD EPYC, Intel Xeon).", "r²SCAN+rVV10 force constants in VASP, 4 runs (100 atoms): 328 to 614 s each on 16 vCPUs (AMD EPYC, Intel Xeon).", "r²SCAN+rVV10 elastic constants in VASP, 6 runs (100 atoms): 475 to 1,062 s each on 16 vCPUs (AMD EPYC, Intel Xeon).", "HSE06 levels in VASP, 4 runs (100 atoms): 133 to 149 s each on 16 vCPUs (AMD EPYC, Intel Xeon).", "r²SCAN optical spectrum in VASP, 4 runs (100 atoms): 400 to 545 s each on 16 vCPUs (AMD EPYC, Intel Xeon)."]}